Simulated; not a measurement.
{"formula": "TiP3O9", "space_group": "Cc", "property": "band gap and magnetic moments under pressure", "method": {"name": "r²SCAN+U (U = 1.4 eV on Ti), from cells of slightly less and more volume with the shape and atoms relaxed, at 0 K", "program": "dft", "known_error": "In our tests of r²SCAN on nine mostly stiff crystals without moments, the gap's dE/d ln V was on average 1.0 eV from the measured one and its dE/dP 7 meV per GPa, though a soft crystal's error per GPa can be many times that, and those tests say nothing of a magnet's slopes."}, "notes": ["The remaining notes are on the crystal's structure and ground state.", "r²SCAN+U can choose the wrong magnetic order, or give one to a crystal that really has none.", "A U can give moments to a compound with one d electron that really has none, as it does the metal SrVO₃, and VO₂, whose ions really pair."], "caution": "Some of these results are doubtful; see the notes after them.", "structure": {"cell": {"a": 13.373, "b": 19.452, "c": 9.581, "beta": 127.24}, "sites": [["Ti", "4a", 0, 0.0794, 0], ["Ti", "4a", 0.0022, 0.4113, 0.0009], ["Ti", "4a", 0.4799, 0.2551, 0.9629], ["P", "4a", 0.1298, 0.1974, 0.3011], ["P", "4a", 0.1307, 0.1368, 0.8105], ["P", "4a", 0.1486, 0.4723, 0.8403], ["P", "4a", 0.2232, 0.3571, 0.7055], ["P", "4a", 0.2536, 0.3112, 0.2551], ["P", "4a", 0.2638, 0.0224, 0.7731], ["P", "4a", 0.3416, 0.1361, 0.6464], ["P", "4a", 0.3492, 0.1975, 0.1489], ["P", "4a", 0.3612, 0.468, 0.6774], ["O", "4a", 0.0205, 0.219, 0.2947], ["O", "4a", 0.0349, 0.1062, 0.8243], ["O", "4a", 0.0536, 0.4626, 0.8734], ["O", "4a", 0.0856, 0.1696, 0.6413], ["O", "4a", 0.101, 0.165, 0.1395], ["O", "4a", 0.1254, 0.311, 0.5643], ["O", "4a", 0.1285, 0.4705, 0.2236], ["O", "4a", 0.133, 0.3337, 0.0888], ["O", "4a", 0.148, 0.0141, 0.1291], ["O", "4a", 0.1588, 0.4011, 0.7701], ["O", "4a", 0.2118, 0.1455, 0.4594], ["O", "4a", 0.2147, 0.1907, 0.9633], ["O", "4a", 0.2265, 0.2594, 0.3583], ["O", "4a", 0.2328, 0.08, 0.8589], ["O", "4a", 0.2562, 0.4101, 0.6121], ["O", "4a", 0.2836, 0.4767, 0.0248], ["O", "4a", 0.3208, 0.0615, 0.6903], ["O", "4a", 0.3322, 0.2688, 0.2119], ["O", "4a", 0.3395, 0.3254, 0.861], ["O", "4a", 0.3413, 0.3646, 0.3828], ["O", "4a", 0.3554, 0.1862, 0.7742], ["O", "4a", 0.3671, 0.0175, 0.4247], ["O", "4a", 0.37, 0.1416, 0.2698], ["O", "4a", 0.3949, 0.4971, 0.8446], ["O", "4a", 0.4456, 0.1337, 0.6301], ["O", "4a", 0.4479, 0.2091, 0.125], ["O", "4a", 0.4664, 0.4418, 0.6792]], "relaxed_in": "r²SCAN+U (U = 1.4 eV on Ti)", "starting_structure": "a measured one from the Crystallography Open Database"}, "values": {"gap_slope_with_pressure_meV_per_GPa": 10.7, "gap_slope_with_log_volume_eV": -0.53, "least_direct_gap_slope_with_log_volume_eV": -0.43, "log_moment_slope_with_log_volume": 0.05, "hydrostatic_bulk_modulus_GPa": 49.9}, "ground_state": {"method": "r²SCAN+U", "program": "dft", "energy_above_hull_meV_per_atom": 0, "band_gap_eV": 1.92, "magnetic_order": "ferromagnetic", "kind_of_order_is_decided_in_this_method": false}, "notes_on_the_results": {"notes": ["With 2% less and more volume (steps of 0.02 in ln V), and the shape and atoms relaxed, in the same magnetic order, the pressure changes by +1.02 and −0.97 GPa, which is a bulk modulus of 49.9 GPa. Each 1% of volume changes a by 0.31%, b by 0.24% and c by 0.37%, and the angles too.", "The r²SCAN+U gap changes by +10 meV when squeezed and by −11 meV when stretched, so dE/d ln V is −0.53 eV and dE/dP is 10.7 meV per GPa.", "The least direct gap changes by +9 meV when squeezed and by −8 meV when stretched, so its dE/d ln V is −0.43 eV and its dE/dP is 8.6 meV per GPa.", "The integral of the spin density's size, which is 0.08 μB per atom, changes by −0.08% when squeezed and by +0.14% when stretched, so d ln m/d ln V is 0.05. The net moment doesn't change.", "A slope of under 1 eV in the volume is within the method's error, so even its sign is unsure.", "The remaining notes are on the crystal's structure and ground state.", "The magnetic order is undecided, since the lowest states are too close to rank with confidence.", "The gap depends on the order: in r²SCAN+U and on the same k-points, another state, with opposed spins and no net moment, has a gap that is 0.05 eV wider."]}, "run_times": {"this_property": ["r²SCAN+U relaxation in a fixed cell, 7 runs (78 atoms, 40 k-points, spin-polarised): from 6.5 min (4 steps) to 13 min (7 steps) on 16 vCPUs (AMD EPYC), summing to 68 min.", "r²SCAN+U single point with band energies, 3 runs (78 atoms, 40 k-points, spin-polarised): from 3.5 min (bands at 45 k-points) to 5.5 min (bands at 44 k-points) on 16 vCPUs (AMD EPYC), summing to 14 min.", "Together these used 22 vCPU-hours."]}}